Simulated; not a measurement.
{"formula": "Ti6Bi2N", "space_group": "P-3m1", "property": "magnetic moments under pressure", "method": {"name": "r²SCAN, from cells of slightly less and more volume with the shape and atoms relaxed, at 0 K", "program": "dft", "known_error": "In our tests of r²SCAN on three strongly magnetic metals, the net moment's fall with pressure was within 12% of the measured one in two of them, but three times too small in YFe₂, and in 29 crystals whose d ln m/d ln V was 1 or more, another meta-GGA found no magnetic order in half, and typically differed by a factor of two in the rest."}, "notes": ["The values leave out spin–orbit coupling."], "caution": "Some of these results are doubtful; see the notes after them.", "structure": {"cell": {"a": 5.979, "c": 4.877}, "sites": [["Ti", "6i", 0.1587, 0.8413, 0.2614], ["Bi", "2d", "1/3", "2/3", 0.7584], ["N", "1a", 0, 0, 0]], "relaxed_in": "r²SCAN", "starting_structure": "a calculated one from the Alexandria database"}, "values": {"log_moment_slope_with_log_volume": null, "hydrostatic_bulk_modulus_GPa": 111}, "ground_state": {"method": "r²SCAN", "program": "dft", "energy_above_hull_meV_per_atom": 64, "magnetic_order": "antiferromagnetic", "kind_of_order_is_decided_in_this_method": false}, "notes_on_the_results": {"notes": ["With 2% less and more volume (steps of 0.02 in ln V), and the shape and atoms relaxed, in the same magnetic order, the pressure changes by +2.34 and −2.10 GPa, which is a bulk modulus of 111 GPa. Each 1% of volume changes a by 0.38% and c by 0.23%.", "The integral of the spin density's size, which is 0.19 μB per atom, changes by −60.40% when squeezed and by +36.15% when stretched. Those make no single slope, as where the spin state changes. The squeezed side alone gives a d ln m/d ln V of 30.20 and the stretched side 18.07, and neither counts as a result.", "The remaining notes are on the crystal's structure and ground state.", "The magnetic order is undecided, since the lowest states are too close to rank with confidence. DFT often gives a metal weak moments that the real one lacks, so this one's may not be real.", "In its magnetic order, a distortion strains the crystal by up to 0.3%, which is averaged out in the structure that is given."]}, "run_times": {"this_property": ["r²SCAN relaxation in a fixed cell, 11 runs (9 atoms, 600 k-points, spin-polarised): from 43 s (2 steps) to 4.1 min (3 steps) on 16 vCPUs, summing to 25 min."]}}